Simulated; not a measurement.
{"formula": "Tl3Sr2US6", "space_group": "C2/m", "property": "refractive index and optical absorption", "method": {"name": "r²SCAN+rVV10 by independent particles, moved to HSE06's gap, without excitons, local fields, phonons or spin–orbit coupling", "program": "dft", "known_error": "We have no test on magnets, and in our tests on 54 other crystals with direct gaps over 1.2 eV, it missed the refractive index measured below the gap by 3% on average."}, "notes": ["In a magnet one shift for all transitions is crude, and those within an ion's own shell, which colour many such crystals, are missing. With Tl and uranium, spin–orbit coupling could lower the edge by anything from almost nothing to about 1.2 eV, and no value from this spectrum is corrected for that. If p, d or f levels of Tl and uranium form a band edge, spin–orbit coupling mixes them, which can brighten a weak or forbidden transition, though not one that parity forbids, and can shrink the spread between polarisations. r²SCAN+rVV10 misplaces the f levels of uranium, so the transitions from or to them are unreliable.", "Spin–orbit coupling, which is left out, splits a partly filled f shell, and may change the gap and this spectrum markedly.", "The onsets share the error of HSE06's gap. We have no test on such magnets, and in our tests on four magnetic dioxides of actinides HSE06 missed the measured gap by 0.3 eV on average.", "The remaining notes are on the crystal's structure and ground state.", "A partly filled 5f shell has several states in r²SCAN, and a calculation can end in one that is up to 0.1 eV per atom above the lowest, with another gap and another ranking of the magnetic orders.", "The ground state's moments on uranium are the spins alone, without the orbital moments that spin–orbit coupling brings. The real moments on uranium, and their order, may be quite different, or they may vanish.", "r²SCAN puts the filled 5f levels of uranium too high and the empty ones too low, so the real gap may be much wider than r²SCAN's.", "With spin–orbit coupling a gap in r²SCAN+rVV10 is usually too narrow, so it needn't be nearer the real one than the gap without.", "r²SCAN+rVV10 can choose the wrong magnetic order, or give one to a crystal that really has none."], "caution": "Some of these results are doubtful; see the notes after them.", "structure": {"cell": {"a": 7.284, "b": 12.533, "c": 7.678, "beta": 107.97}, "sites": [["Tl", "2a", 0, 0, 0], ["Tl", "4g", 0, 0.331, 0], ["Sr", "4h", 0, 0.1659, 0.5], ["U", "2d", 0, 0.5, 0.5], ["S", "4i", 0.2738, 0, 0.7157], ["S", "8j", 0.2168, 0.3516, 0.7041]], "relaxed_in": "r²SCAN+rVV10", "starting_structure": "a calculated one from the Alexandria database"}, "values": {"refractive_index_at_long_wavelengths": 2.45, "electronic_permittivity": 6.03, "refractive_index_at_589_nm": 2.63, "refractive_index_at_589_nm_by_polarisation": {"at 3° from a": 2.57, "along b": 2.59, "nearly perpendicular to the ab plane": 2.71}, "birefringence_at_long_wavelengths": 0.109, "birefringence_at_589_nm": 0.14, "abbe_number": null, "onset_of_direct_absorption_at_1_per_μm_eV": 2.89, "onset_above_band_gap_eV": 0.59, "onset_of_direct_absorption_at_10_per_μm_eV": 3.17, "direct_absorption_at_589_nm_per_μm": 0, "efficiency_of_an_ideal_solar_cell_0.5_μm_thick_by_direct_absorption_percent": 6.0}, "ground_state": {"method": "r²SCAN+rVV10", "program": "dft", "energy_above_hull_meV_per_atom": 0, "magnetic_order": "antiferromagnetic"}, "notes_on_the_results": {"notes": ["Every transition is moved up by 1.02 eV, which makes the least direct gap 2.46 eV, as in HSE06. The band gap in HSE06 is 2.30 eV, and without phonons nothing is absorbed between the two.", "The transition across r²SCAN+rVV10's least direct gap is forbidden or nearly so: its Kane energy 2|p|²/m is under 0.01 eV. The first transition at that point whose mean Kane energy is 1 eV or more lies 2.57 eV higher.", "Direct absorption that is under 1 per μm, but can still matter in a thick piece, begins at the least direct gap of 2.46 eV.", "Some polarisation reaches 1 per μm at 2.60 eV, but from 2.64 to 2.86 eV none does, and only at 2.96 eV do they all. The first polarisation lies along b and the last along b, 0° apart. In between, the strongest absorption falls back to 0.07 per μm, at 2.76 eV.", "Up to 9 eV, the mean ε₂, smoothed by 0.1 eV, has a peak of 11 at 5.5 eV.", "The mean index rises by 0.1744 from 656 to 486 nm, for an Abbe number of 9.3, which doesn't count, since the crystal absorbs at or near those wavelengths.", "Sunlight (AM1.5G) offers 8.9 mA/cm² above the band gap of 2.30 eV, of which a film 500 nm thick on a mirror, with no reflection at its front, absorbs 3.3 by direct transitions. With only the radiative loss of a perfect absorber with that gap, a film's efficiency would be 6.0%.", "A weaker band lies below the main absorption, and the onset at 1 per μm may be either's."]}, "run_times": {"this_property": ["HSE06 single point with band energies, 2 runs (24 atoms, 12 k-points, bands at 5 k-points, spin-polarised): 8.1 to 10 min each on 32 vCPUs (Intel Xeon).", "PBEsol+U single point, 2 runs (24 atoms, 4 k-points, spin-polarised): 20 to 31 s each on 4 vCPUs (Intel Xeon).", "PBEsol+U search for the lowest filling of the orbitals (24 atoms, 4 k-points, spin-polarised, light settings): 20 s on 4 vCPUs (Intel Xeon).", "r²SCAN+rVV10 single point with independent-particle optics, 2 runs (24 atoms, 60 k-points, spin-polarised): 2.3 min (1 k-point for the optics, 81 empty bands) and 52 min (163 empty bands, k·p interpolation between the k-points) on 16 vCPUs (Intel Xeon).", "Together these used 24 vCPU-hours."]}}